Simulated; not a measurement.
{"formula": "LaCo6Ge6", "space_group": "P6/mmm", "property": "Bader charges", "method": {"name": "r²SCAN, with Bader's analysis of the density", "program": "our DFT code", "known_error": "In our tests on over 100 crystals, our DFT code's and VASP's mean charges of an element differed by 0.01 e in the median, and by about 0.3 e at most, in perchlorates, where our DFT code's match a calculation with all the electrons."}, "notes": ["Sites are numbered by element in the order of the structure's list, and are given only where an element's atoms differ by 0.05 e or more.", "A Bader charge is not an oxidation state: in a salt it's usually smaller, and in an alloy it also counts how the atoms share the space.", "Our own script averages the atoms' charges, and gives any maximum of the density on a bond between two like atoms of a non-metal or metalloid to those atoms.", "Electrons between the atoms, as in an electride, count as an atom's unless the density has a maximum there.", "The remaining notes are on the crystal's structure and ground state.", "r²SCAN puts the magnetic metals Cr, Fe and Co too low in energy beside many of their compounds, so one that has been made can seem unstable, most of all where that element is among its competing phases.", "r²SCAN can give a metal moments that are too large, or that the real one lacks, and can choose the wrong order."], "structure": {"cell": {"a": 5.153, "c": 7.902}, "sites": [["La", "1a", 0, 0, 0], ["Co", "6i", 0.5, 0, 0.2543], ["Ge", "2c", "1/3", "2/3", 0], ["Ge", "2d", "1/3", "2/3", 0.5], ["Ge", "2e", 0, 0, 0.3498]], "relaxed_in": "r²SCAN", "starting_structure": "a guess, made by putting other elements into another crystal's structure, and relaxing or resizing it with learned potentials"}, "values": {"mean_charges_e": {"La": 1.35, "Co": -0.09, "Ge": -0.14}, "charges_of_unlike_sites_e": {"Ge1": -0.34, "Ge2": 0.05, "Ge3": -0.12}, "mean_basin_volumes_Å3": {"La": 17.9, "Co": 11.9, "Ge": 15.4}}, "ground_state": {"method": "r²SCAN", "program": "our DFT code", "energy_above_hull_meV_per_atom": 157, "magnetic_order": "antiferromagnetic"}, "run_times": {"this_property": ["Our DFT code, r²SCAN single point with Bader charges (13 atoms, 480 k-points, spin-polarised): 3.9 min on 16 vCPUs (Intel Xeon)."]}}